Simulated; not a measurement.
{"formula": "Mn(SO4)(OH)·2H2O", "space_group": "P2_1/c", "property": "magnetic ground state among collinear orders", "method": {"name": "r²SCAN+U+rVV10 (U = 1.7 eV on Mn)", "program": "dft", "known_error": "On oxides and halides with a U in our tests, it told rightly whether a magnet has a net moment or is an antiferromagnet in 158 of 184, missed measured ordered moments by 0.3 μB on average, and gave an order to 10 of 11 that really have none. Its competing phases and elements may have used one too. Put on one zero, their energies agreed within 0.13 meV per atom in nine of ten, but about one magnetic run in fifty ended in another state."}, "notes": ["The moments are spins alone, and a site's is that within a sphere whose radius is about 0.4 of its atom's shortest bond.", "A label such as Mn1 counts that element's sites, in the structure's order.", "In our tests on oxides, the gap in r²SCAN with a U missed measured ones by 0.5 eV on average, and was about as often too wide as too narrow."], "caution": "Some of these results are doubtful; see the notes after them.", "structure": {"cell": {"a": 7.131, "b": 7.17, "c": 11.356, "beta": 119.28}, "sites": [["Mn", "2a", 0, 0, 0], ["Mn", "2c", 0, 0, 0.5], ["H", "4e", -0.0034, 0.0105, 0.2237], ["H", "4e", 0.2884, 0.1243, 0.7789], ["H", "4e", 0.2619, 0.7489, 0.0399], ["H", "4e", 0.2851, 0.5922, 0.2626], ["H", "4e", 0.2363, 0.5393, 0.7587], ["S", "4e", 0.3994, 0.2338, 0.5213], ["O", "4e", 0.1134, 0.7504, 0.0257], ["O", "4e", 0.1067, 0.0322, 0.1959], ["O", "4e", 0.1948, 0.02, 0.7266], ["O", "4e", 0.2368, 0.0778, 0.4774], ["O", "4e", 0.293, 0.0894, 0.0203], ["O", "4e", 0.4252, 0.6993, 0.841], ["O", "4e", 0.4728, 0.2613, 0.9215]], "relaxed_in": "r²SCAN+U+rVV10 (U = 1.7 eV on Mn)", "starting_structure": "a calculated one from the Materials Project"}, "values": {"magnetic_order": "ferromagnetic", "kind_of_order_is_decided_in_this_method": false, "net_moment_μB_per_formula_unit": 4.0, "magnetisation_T": 0.37, "site_moments_μB": {"Mn1": 3.38, "Mn2": 3.37, "O5": 0.04}, "list_of_orders": [{"order": "spins opposed in none of the Mn1–Mn2 pairs at 3.59 Å, none at 5.68 Å, all at 6.59 Å and all of the Mn1–Mn1 pairs at 7.13 Å", "energy_meV_per_magnetic_atom": -0.1}, {"order": "parallel spins", "energy_meV_per_magnetic_atom": 0}, {"order": "spins opposed in none of the Mn1–Mn2 pairs at 3.59 Å, half at 5.68 Å, half at 6.59 Å and all of the Mn1–Mn1 pairs at 7.13 Å", "energy_meV_per_magnetic_atom": 0.1}, {"order": "spins opposed in all of the Mn1–Mn2 pairs at 3.59 Å, none at 5.68 Å, all at 6.59 Å and all of the Mn1–Mn1 pairs at 7.13 Å", "energy_meV_per_magnetic_atom": 7.5}]}, "ground_state": {"method": "r²SCAN+U+rVV10", "program": "dft", "energy_above_hull_meV_per_atom": 0}, "notes_on_the_results": {"notes": ["By their coarse meshes of k-points, the list's energies can be several meV off.", "The magnetic order is undecided, since the lowest states are too close to rank with confidence. One of them has opposed spins and no net moment, and the values are for another.", "No state is clearly lower than this one, of those found from 25 collinear starts. The list's distances and energies, per Mn, are from rougher runs with fewer k-points, on the structure relaxed from parallel spins. With the full k-points, and relaxed only where that promised a gain, the best other state lies 0.1 meV per Mn lower. That is so slight that parallel spins are shown by convention. The gap depends on the order: in r²SCAN+U+rVV10 and on the same k-points, another state, with opposed spins and no net moment, has a gap that is 0.11 eV wider. The list leaves out further states, from +0.1 up.", "The electrons with a U may settle in several states, and this is the lowest that a search found in this cell."]}}